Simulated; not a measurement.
{"formula": "Hf7N8", "space_group": "P-1", "property": "Bader charges", "method": {"name": "r²SCAN, with Bader's analysis of the density", "program": "our DFT code", "known_error": "In our tests on over 100 crystals, our DFT code's and VASP's mean charges of an element differed by 0.01 e in the median, and by about 0.3 e at most, in perchlorates, where our DFT code's match a calculation with all the electrons."}, "notes": ["Sites are numbered by element in the order of the structure's list, and are given only where an element's atoms differ by 0.05 e or more.", "A Bader charge is not an oxidation state: in a salt it's usually smaller, and in an alloy it also counts how the atoms share the space.", "Our own script averages the atoms' charges, and gives any maximum of the density on a bond between two like atoms of a non-metal or metalloid to those atoms.", "Electrons between the atoms, as in an electride, count as an atom's unless the density has a maximum there.", "The values leave out spin–orbit coupling."], "structure": {"cell": {"a": 5.501, "b": 5.519, "c": 6.38, "alpha": 89.97, "beta": 73.09, "gamma": 80.29}, "sites": [["Hf", "1a", 0, 0, 0], ["Hf", "2i", 0.0048, 0.5014, 0.7421], ["Hf", "2i", 0.4788, 0.7506, 0.1339], ["Hf", "2i", 0.4935, 0.7644, 0.6232], ["N", "2i", 0.2494, 0.6231, 0.9349], ["N", "2i", 0.2583, 0.609, 0.4369], ["N", "2i", 0.2595, 0.1349, 0.6953], ["N", "2i", 0.2622, 0.1306, 0.1738]], "relaxed_in": "r²SCAN", "starting_structure": "a calculated one from the Open Quantum Materials Database"}, "values": {"mean_charges_e": {"Hf": 2.18, "N": -1.91}, "charges_of_unlike_sites_e": {"Hf1": 2.14, "Hf2": 2.18, "Hf3": 2.19, "Hf4": 2.18, "N1": -1.99, "N2": -1.88, "N3": -1.88, "N4": -1.87}, "mean_basin_volumes_Å3": {"Hf": 10.9, "N": 13.3}}, "ground_state": {"method": "r²SCAN", "program": "our DFT code", "energy_above_hull_meV_per_atom": 0, "magnetic_order": "none"}, "run_times": {"this_property": ["Our DFT code, r²SCAN single point with Bader charges (15 atoms, 540 k-points): 44 s on 16 vCPUs (Intel Xeon)."]}}